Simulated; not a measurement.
{"material": "Pt₃Si on O-terminated diamond(110)", "family": "contacts to diamond", "design": {"semiconductor": "diamond", "face": "(110)", "contact": "Pt3Si", "termination": "O"}, "name": "Pt₃Si on O-terminated diamond(110)", "semiconductor": "diamond", "semiconductor_face": "(110)", "contact": "Pt3Si", "contact_structure": "cementite type", "contact_space_group": "Pnma", "spin": "none, so any magnetic order is left out", "terminating_element": "O", "segregated_element": null, "method": "Periodic cells of alternating semiconductor and contact, each with two interfaces and its own orientation of the contact, which takes the strain. The learned potential PET-MAD chose each cell's endings and arrangement. Our DFT code then relaxed all but the semiconductor's middle in r²SCAN (PAW, 480 eV). A barrier joins r²SCAN's Fermi level to the bulk's HSE06 band edges through the electrostatic potential in that middle, with spin–orbit coupling in the valence edge. It and the interface energy are means of the cell's two interfaces. The interface energy is against the bulk semiconductor and the strained contact, whose strain energy is the learned potential's, at the chemical potentials given, which are in the middle of any range that is left free, and against the pure element for any added atoms. That with no reservoir has each cell at the potentials that favour it least, of those that the two crystals allow. A relaxation has settled once its forces are under 0.12 eV/Å and the next step promises under 0.03 eV, or once they are under 0.35 eV/Å and two steps have gained under 0.03 eV.", "check_against_measurements": {"summary": "This method failed its comparison with measurements on such contacts. Against published hole barriers of 38 contacts on bare or terminated diamond, it was 0.62 eV off (root mean square), and 0.31 eV too high on average. The difference between two contacts or terminations was 0.66 eV off, which ties with the 0.67 eV of predicting none. Compounds and interface energies are unchecked. That comparison came before terminated faces were made to keep their order, and a rerun of most of those cases was no better. The calculated gap is 5.30 eV, against a measured 5.47 (as quoted by Baumann and Nemanich, Journal of Applied Physics 83, 2072, 1998). So these values are this method's, and aren't known to be a real contact's.", "properties": {}}, "notes": ["with one cell, the barrier is that of the arrangement found, and another search could give a different one", "every interface is clean and at 0 K; the search lets the outer 3 to 4 Å of each crystal mix, which for a reactive metal can take up most or all of the contact, as that may be only 11 Å thick", "the search is short and can miss the lowest arrangement, and the barriers have no image lowering or band bending", "the k-mesh is shifted to leave out the zone's centre, so states at a band's very edge aren't sampled; a negative barrier means that the Fermi level lies in the band, and its size is rough", "VASP supplied the band edges' small steps from the k-mesh to the true extrema, and the spin–orbit shift", "each face has one terminating atom for each of its outer atoms, and the search favoured arrangements that keep that layer on it under the contact"], "electron_barrier_eV": 3.82, "hole_barrier_eV": 1.48, "hse06_band_gap_eV": 5.3, "interface_energy_J_per_m2": 0.66, "interface_energy_with_no_reservoir_J_per_m2": 1.08, "values_are": "means over the cells", "cells_without_a_result": 0, "barrier_standard_error_eV": 0.52, "barrier_standard_error_is": "from the 0.52 eV by which such a contact's cells usually scatter", "chemical_potentials_against_the_elements_eV": {"C": 0.0, "Pt": -0.36, "Si": -1.07}, "cells": [{"contact_face": "(101)", "contact_strains_percent": [-4.6, -5.9], "area_angstrom2": 53.8, "formula": "C156O24Pt40Si16", "electron_barrier_eV": 3.82, "hole_barrier_eV": 1.48, "interface_energy_J_per_m2": 0.66, "k_mesh": [4, 4, 1], "largest_force_eV_per_angstrom": 0.273, "relaxation_settled": true, "thickest_mixed_layer_angstrom": 0.0, "contact_atoms": 56, "contact_atoms_over_3.6_angstrom_from_the_semiconductors": 52, "structure_from_the_learned_potential": {"lattice_angstrom": [[0.0, 7.121, 0.0], [-7.553, 0.0, 0.0], [1.112, -2.802, 36.276]], "species": ["Pt", "Pt", "Pt", "Pt", "Pt", "Pt", "Pt", "Si", "Pt", "Pt", "Si", "Pt", "Pt", "Pt", "Si", "Si", "O", "O", "O", "O", "O", "O", "O", "O", "O", "O", "O", "O", "C", "C", "C", "C", "C", "C", "C", "C", "C", "C", "C", "C", "C", "C", "C", "C", "C", "C", "C", "C", "C", "C", "C", "C", "C", "C", "C", "C", "C", "C", "C", "C", "C", "C", "C", "C", "C", "C", "C", "C", "C", "C", "C", "C", "C", "C", "C", "C", "C", "C", "C", "C", "C", "C", "C", "C", "C", "C", "C", "C", "C", "C", "C", "C", "C", "C", "C", "C", "C", "C", "C", "C", "C", "C", "C", "C", "C", "C", "C", "C", "C", "C", "C", "C", "C", "C", "C", "C", "C", "C", "C", "C", "C", "C", "C", "C", "C", "C", "C", "C", "C", "C", "C", "C", "C", "C", "C", "C", "C", "C", "C", "C", "C", "C", "C", "C", "C", "C", "C", "C", "C", "C", "C", "C", "C", "C", "C", "C", "C", "C", "C", "C", "C", "C", "C", "C", "C", "C", "C", "C", "C", "C", "C", "C", "C", "C", "C", "C", "C", "C", "C", "C", "C", "C", "C", "C", "O", "O", "O", "O", "O", "O", "O", "O", "O", "O", "O", "O", "Si", "Si", "Pt", "Pt", "Pt", "Si", "Pt", "Pt", "Si", "Pt", "Pt", "Pt", "Pt", "Pt", "Pt", "Pt", "Si", "Si", "Pt", "Pt", "Pt", "Pt", "Si", "Si", "Pt", "Pt", "Pt", "Pt", "Pt", "Pt", "Pt", "Pt", "Si", "Si", "Pt", "Pt", "Pt", "Pt", "Si", "Si"], "cartesian_positions_angstrom": [[-5.26, 4.046, -15.067], [-5.373, 6.92, -14.974], [-2.924, 5.398, -14.902], [-7.034, 2.026, -14.671], [-0.212, 5.192, -14.346], [-3.12, 1.989, -14.262], [-0.919, 0.41, -13.002], [-6.407, 3.87, -12.789], [-3.579, 6.928, -12.75], [-3.922, 4.097, -12.596], [-1.857, 5.369, -12.647], [-1.121, 3.086, -12.492], [-5.43, 1.74, -12.451], [-6.117, 6.179, -12.431], [-1.194, 2.588, -10.272], [-5.098, 1.865, -10.246], [-1.33, 1.148, -9.558], [-4.951, 3.3, -9.535], [-3.821, 1.225, -9.483], [-6.386, 1.224, -9.479], [-7.457, 3.223, -9.492], [-2.463, 3.214, -9.473], [-2.772, 6.361, -9.333], [-3.545, 5.193, -9.341], [-1.029, 5.216, -9.305], [-5.262, 6.362, -9.309], [-6.064, 5.204, -9.318], [-0.219, 6.365, -9.331], [-1.344, 0.793, -8.222], [-4.946, 3.658, -8.207], [-3.862, 0.796, -8.177], [-2.428, 3.651, -8.175], [-7.466, 3.66, -8.187], [-6.375, 0.786, -8.178], [-2.621, 7.059, -8.106], [-3.669, 4.513, -8.103], [-0.098, 7.056, -8.094], [-6.192, 4.514, -8.089], [-1.158, 4.515, -8.078], [-5.133, 7.053, -8.074], [-1.267, 1.778, -6.996], [-7.534, 2.666, -6.982], [-3.797, 1.786, -6.97], [-5.023, 2.665, -6.992], [-6.309, 1.778, -6.977], [-2.495, 2.657, -6.976], [-3.76, 5.345, -6.864], [-2.525, 6.216, -6.87], [-0.012, 6.215, -6.861], [-6.282, 5.356, -6.86], [-5.039, 6.211, -6.856], [-1.244, 5.351, -6.852], [-2.523, 3.545, -5.676], [-3.774, 0.894, -5.673], [-1.255, 0.896, -5.684], [-5.04, 3.543, -5.681], [-6.297, 0.902, -5.671], [-0.0, 3.542, -5.674], [-2.513, 0.01, -5.652], [-3.782, 4.43, -5.644], [0.004, 0.011, -5.651], [-6.298, 4.432, -5.651], [-5.038, 0.016, -5.65], [-1.262, 4.426, -5.643], [-3.78, 1.786, -4.416], [-2.519, 2.664, -4.415], [-0.003, 2.663, -4.412], [-1.26, 1.782, -4.418], [-5.042, 2.663, -4.413], [-6.299, 1.784, -4.412], [0.0, 6.231, -4.398], [-3.781, 5.34, -4.397], [-2.52, 6.23, -4.397], [-1.26, 5.338, -4.4], [-5.036, 6.238, -4.4], [-6.292, 5.338, -4.4], [0.0, 0.0, -3.147], [-1.259, 4.451, -3.147], [0.0, 3.561, -3.147], [-1.259, 0.89, -3.147], [-5.036, 0.0, -3.147], [-6.294, 4.451, -3.147], [-5.036, 3.561, -3.147], [-6.294, 0.89, -3.147], [-2.518, 0.0, -3.147], [-3.777, 4.451, -3.147], [-2.518, 3.561, -3.147], [-3.777, 0.89, -3.147], [-6.294, 1.78, -1.888], [0.0, 6.231, -1.888], [-6.294, 5.341, -1.888], [0.0, 2.67, -1.888], [-3.777, 1.78, -1.888], [-5.036, 6.231, -1.888], [-3.777, 5.341, -1.888], [-5.036, 2.67, -1.888], [-1.259, 1.78, -1.888], [-2.518, 6.231, -1.888], [-1.259, 5.341, -1.888], [-2.518, 2.67, -1.888], [-5.036, 3.561, -0.629], [-6.294, 0.89, -0.629], [-5.036, 0.0, -0.629], [-6.294, 4.451, -0.629], [-2.518, 3.561, -0.629], [-3.777, 0.89, -0.629], [-2.518, 0.0, -0.629], [-3.777, 4.451, -0.629], [0.0, 3.561, -0.629], [-1.259, 0.89, -0.629], [0.0, 0.0, -0.629], [-1.259, 4.451, -0.629], [-3.777, 5.341, 0.629], [-5.036, 2.67, 0.629], [-3.777, 1.78, 0.629], [-5.036, 6.231, 0.629], [-1.259, 5.341, 0.629], [-2.518, 2.67, 0.629], [-1.259, 1.78, 0.629], [-2.518, 6.231, 0.629], [-6.294, 5.341, 0.629], [-7.553, 2.67, 0.629], [-6.294, 1.78, 0.629], [-7.553, 6.231, 0.629], [-2.518, 0.0, 1.888], [-3.777, 4.451, 1.888], [-2.518, 3.561, 1.888], [-3.777, 0.89, 1.888], [0.0, 0.0, 1.888], [-1.259, 4.451, 1.888], [0.0, 3.561, 1.888], [-1.259, 0.89, 1.888], [-5.036, 0.0, 1.888], [-6.294, 4.451, 1.888], [-5.036, 3.561, 1.888], [-6.294, 0.89, 1.888], [-1.259, 1.78, 3.147], [-2.518, 6.231, 3.147], [-1.259, 5.341, 3.147], [-2.518, 2.67, 3.147], [-6.294, 1.78, 3.147], [-7.553, 6.231, 3.147], [-6.294, 5.341, 3.147], [-7.553, 2.67, 3.147], [-3.777, 1.78, 3.147], [-5.036, 6.231, 3.147], [-3.777, 5.341, 3.147], [-5.036, 2.67, 3.147], [-5.033, 0.014, 4.395], [-6.295, 4.433, 4.397], [-1.264, 4.438, 4.396], [-3.784, 4.429, 4.395], [-7.554, 0.019, 4.396], [-2.517, 0.017, 4.399], [-0.002, 3.55, 4.412], [-1.261, 0.906, 4.421], [-3.776, 0.904, 4.415], [-5.042, 3.544, 4.425], [-6.293, 0.9, 4.414], [-2.52, 3.549, 4.416], [-1.251, 5.368, 5.602], [-0.009, 6.221, 5.61], [-6.284, 5.349, 5.613], [-5.051, 6.213, 5.606], [-3.773, 5.346, 5.616], [-2.538, 6.216, 5.612], [-3.797, 1.787, 5.72], [-7.538, 2.67, 5.721], [-6.313, 1.785, 5.717], [-2.502, 2.664, 5.719], [-5.022, 2.665, 5.738], [-1.273, 1.786, 5.733], [-1.159, 4.521, 6.817], [-5.143, 7.054, 6.826], [-0.104, 7.062, 6.842], [-6.19, 4.514, 6.851], [-2.626, 7.062, 6.843], [-3.67, 4.509, 6.853], [-3.87, 0.793, 6.918], [-7.468, 3.669, 6.92], [-6.381, 0.799, 6.927], [-2.428, 3.656, 6.926], [-1.348, 0.799, 6.951], [-4.946, 3.652, 6.966], [-1.044, 5.218, 8.047], [-6.072, 5.222, 8.073], [-5.266, 6.365, 8.064], [-0.231, 6.36, 8.068], [-3.542, 5.202, 8.083], [-2.772, 6.372, 8.072], [-3.822, 1.234, 8.215], [-6.386, 1.23, 8.236], [-7.456, 3.23, 8.222], [-2.465, 3.236, 8.234], [-1.334, 1.158, 8.281], [-4.956, 3.294, 8.303], [-1.188, 2.592, 8.992], [-5.092, 1.856, 9.014], [-0.205, 5.407, 11.185], [-5.138, 1.363, 11.231], [-0.874, 2.711, 11.203], [-4.438, 6.194, 11.384], [-2.353, 0.332, 11.346], [-2.734, 4.627, 11.505], [-7.407, 0.595, 11.533], [-5.401, 4.039, 11.729], [-3.169, 2.445, 13.011], [-6.077, 6.366, 13.088], [-6.798, 2.398, 13.409], [-3.368, 6.164, 13.65], [-0.914, 4.626, 13.72], [-1.026, 0.38, 13.815], [-4.88, 2.539, 14.7], [-1.192, 2.543, 14.881], [-3.196, 1.077, 15.496], [-3.157, 4.028, 15.362], [-5.983, 4.633, 15.265], [-6.008, 0.488, 15.495], [-0.461, 6.083, 15.63], [-4.267, 6.083, 15.991], [-0.646, 3.912, 16.831], [-0.707, 1.224, 16.901], [-5.834, 2.63, 17.188], [-2.242, 6.098, 17.239], [-2.929, 2.656, 17.787], [-6.891, 6.122, 17.832], [-4.466, 0.407, 18.12], [-4.528, 4.838, 18.187], [-0.901, 2.673, 19.03], [-4.714, 2.667, 19.392], [-6.717, 1.147, 19.525], [-6.74, 4.124, 19.762], [-2.016, 4.726, 19.662], [-1.976, 0.563, 19.525], [-3.977, 6.204, 20.138], [-0.298, 6.218, 20.327]]}, "structure_relaxed_in_r2scan": {"lattice_angstrom": [[0.0, 7.121, 0.0], [-7.553, 0.0, 0.0], [1.302, -2.861, 36.257]], "species": ["Pt", "Pt", "Pt", "Pt", "Pt", "Pt", "Pt", "Si", "Pt", "Pt", "Si", "Pt", "Pt", "Pt", "Si", "Si", "O", "O", "O", "O", "O", "O", "O", "O", "O", "O", "O", "O", "C", "C", "C", "C", "C", "C", "C", "C", "C", "C", "C", "C", "C", "C", "C", "C", "C", "C", "C", "C", "C", "C", "C", "C", "C", "C", "C", "C", "C", "C", "C", "C", "C", "C", "C", "C", "C", "C", "C", "C", "C", "C", "C", "C", "C", "C", "C", "C", "C", "C", "C", "C", "C", "C", "C", "C", "C", "C", "C", "C", "C", "C", "C", "C", "C", "C", "C", "C", "C", "C", "C", "C", "C", "C", "C", "C", "C", "C", "C", "C", "C", "C", "C", "C", "C", "C", "C", "C", "C", "C", "C", "C", "C", "C", "C", "C", "C", "C", "C", "C", "C", "C", "C", "C", "C", "C", "C", "C", "C", "C", "C", "C", "C", "C", "C", "C", "C", "C", "C", "C", "C", "C", "C", "C", "C", "C", "C", "C", "C", "C", "C", "C", "C", "C", "C", "C", "C", "C", "C", "C", "C", "C", "C", "C", "C", "C", "C", "C", "C", "C", "C", "C", "C", "C", "C", "C", "O", "O", "O", "O", "O", "O", "O", "O", "O", "O", "O", "O", "Si", "Si", "Pt", "Pt", "Pt", "Si", "Pt", "Pt", "Si", "Pt", "Pt", "Pt", "Pt", "Pt", "Pt", "Pt", "Si", "Si", "Pt", "Pt", "Pt", "Pt", "Si", "Si", "Pt", "Pt", "Pt", "Pt", "Pt", "Pt", "Pt", "Pt", "Si", "Si", "Pt", "Pt", "Pt", "Pt", "Si", "Si"], "cartesian_positions_angstrom": [[-5.243, 4.127, -15.026], [-5.438, 6.968, -14.923], [-2.88, 5.422, -14.792], [-7.125, 2.083, -14.628], [-0.208, 5.173, -14.255], [-3.096, 2.02, -14.384], [-0.55, 0.295, -12.689], [-6.407, 3.743, -12.721], [-3.345, 7.089, -12.765], [-3.834, 3.974, -12.624], [-1.832, 5.359, -12.554], [-1.146, 3.031, -12.472], [-5.409, 1.63, -12.458], [-5.795, 5.969, -12.433], [-1.209, 2.58, -10.252], [-5.1, 1.867, -10.244], [-1.323, 1.13, -9.574], [-4.962, 3.305, -9.552], [-3.834, 1.249, -9.462], [-6.379, 1.245, -9.463], [-7.477, 3.225, -9.488], [-2.463, 3.177, -9.434], [-2.819, 6.402, -9.374], [-3.491, 5.158, -9.366], [-1.066, 5.226, -9.287], [-5.237, 6.365, -9.304], [-6.055, 5.211, -9.33], [-0.213, 6.351, -9.322], [-1.356, 0.792, -8.227], [-4.939, 3.653, -8.213], [-3.871, 0.796, -8.169], [-2.423, 3.652, -8.158], [-7.463, 3.661, -8.184], [-6.385, 0.789, -8.173], [-2.639, 7.052, -8.128], [-3.657, 4.513, -8.119], [-0.117, 7.054, -8.108], [-6.177, 4.514, -8.111], [-1.147, 4.52, -8.074], [-5.149, 7.05, -8.079], [-1.276, 1.784, -6.998], [-7.539, 2.666, -6.98], [-3.793, 1.784, -6.974], [-5.019, 2.665, -6.991], [-6.312, 1.784, -6.976], [-2.502, 2.668, -6.968], [-3.764, 5.353, -6.876], [-2.53, 6.22, -6.877], [-0.012, 6.224, -6.862], [-6.285, 5.351, -6.867], [-5.047, 6.212, -6.855], [-1.246, 5.362, -6.853], [-2.517, 3.55, -5.672], [-3.778, 0.903, -5.675], [-1.259, 0.901, -5.686], [-5.034, 3.55, -5.683], [-6.295, 0.904, -5.674], [0.001, 3.551, -5.677], [-2.518, 0.017, -5.66], [-3.776, 4.436, -5.658], [0.0, 0.014, -5.651], [-6.293, 4.436, -5.654], [-5.035, 0.013, -5.647], [-1.259, 4.439, -5.647], [-3.775, 1.782, -4.413], [-2.517, 2.668, -4.413], [-0.001, 2.668, -4.414], [-1.259, 1.782, -4.417], [-5.034, 2.667, -4.416], [-6.294, 1.784, -4.413], [-0.001, 6.234, -4.397], [-3.775, 5.337, -4.402], [-2.519, 6.236, -4.404], [-1.261, 5.339, -4.397], [-5.034, 6.234, -4.397], [-6.294, 5.337, -4.399], [0.0, 0.0, -3.147], [-1.259, 4.451, -3.147], [0.0, 3.561, -3.147], [-1.259, 0.89, -3.147], [-5.036, 0.0, -3.147], [-6.294, 4.451, -3.147], [-5.036, 3.561, -3.147], [-6.294, 0.89, -3.147], [-2.518, 0.0, -3.147], [-3.777, 4.451, -3.147], [-2.518, 3.561, -3.147], [-3.777, 0.89, -3.147], [-6.294, 1.78, -1.888], [0.0, 6.231, -1.888], [-6.294, 5.341, -1.888], [0.0, 2.67, -1.888], [-3.777, 1.78, -1.888], [-5.036, 6.231, -1.888], [-3.777, 5.341, -1.888], [-5.036, 2.67, -1.888], [-1.259, 1.78, -1.888], [-2.518, 6.231, -1.888], [-1.259, 5.341, -1.888], [-2.518, 2.67, -1.888], [-5.036, 3.561, -0.629], [-6.294, 0.89, -0.629], [-5.036, 0.0, -0.629], [-6.294, 4.451, -0.629], [-2.518, 3.561, -0.629], [-3.777, 0.89, -0.629], [-2.518, 0.0, -0.629], [-3.777, 4.451, -0.629], [0.0, 3.561, -0.629], [-1.259, 0.89, -0.629], [0.0, 0.0, -0.629], [-1.259, 4.451, -0.629], [-3.777, 5.341, 0.629], [-5.036, 2.67, 0.629], [-3.777, 1.78, 0.629], [-5.036, 6.231, 0.629], [-1.259, 5.341, 0.629], [-2.518, 2.67, 0.629], [-1.259, 1.78, 0.629], [-2.518, 6.231, 0.629], [-6.294, 5.341, 0.629], [-7.553, 2.67, 0.629], [-6.294, 1.78, 0.629], [-7.553, 6.231, 0.629], [-2.518, 0.0, 1.888], [-3.777, 4.451, 1.888], [-2.518, 3.561, 1.888], [-3.777, 0.89, 1.888], [0.0, 0.0, 1.888], [-1.259, 4.451, 1.888], [0.0, 3.561, 1.888], [-1.259, 0.89, 1.888], [-5.036, 0.0, 1.888], [-6.294, 4.451, 1.888], [-5.036, 3.561, 1.888], [-6.294, 0.89, 1.888], [-1.259, 1.78, 3.147], [-2.518, 6.231, 3.147], [-1.259, 5.341, 3.147], [-2.518, 2.67, 3.147], [-6.294, 1.78, 3.147], [-7.553, 6.231, 3.147], [-6.294, 5.341, 3.147], [-7.553, 2.67, 3.147], [-3.777, 1.78, 3.147], [-5.036, 6.231, 3.147], [-3.777, 5.341, 3.147], [-5.036, 2.67, 3.147], [-5.035, 0.014, 4.39], [-6.294, 4.435, 4.395], [-1.256, 4.438, 4.389], [-3.776, 4.437, 4.401], [-7.552, 0.018, 4.396], [-2.517, 0.014, 4.4], [0.002, 3.546, 4.413], [-1.26, 0.903, 4.423], [-3.776, 0.903, 4.412], [-5.034, 3.55, 4.424], [-6.294, 0.903, 4.417], [-2.516, 3.551, 4.413], [-1.246, 5.359, 5.597], [-0.01, 6.222, 5.608], [-6.28, 5.351, 5.605], [-5.044, 6.212, 5.596], [-3.761, 5.352, 5.617], [-2.528, 6.219, 5.618], [-3.792, 1.784, 5.71], [-7.534, 2.668, 5.716], [-6.307, 1.784, 5.722], [-2.504, 2.67, 5.712], [-5.016, 2.666, 5.737], [-1.276, 1.79, 5.733], [-1.142, 4.523, 6.82], [-5.146, 7.046, 6.822], [-0.117, 7.058, 6.852], [-6.175, 4.514, 6.848], [-2.633, 7.057, 6.859], [-3.654, 4.518, 6.863], [-3.869, 0.796, 6.903], [-7.461, 3.662, 6.912], [-6.382, 0.788, 6.926], [-2.419, 3.656, 6.91], [-1.354, 0.8, 6.956], [-4.936, 3.656, 6.968], [-1.053, 5.214, 8.04], [-6.071, 5.214, 8.062], [-5.228, 6.344, 8.038], [-0.239, 6.368, 8.073], [-3.475, 5.17, 8.105], [-2.806, 6.417, 8.106], [-3.83, 1.271, 8.182], [-6.374, 1.224, 8.23], [-7.465, 3.207, 8.202], [-2.455, 3.199, 8.201], [-1.327, 1.145, 8.295], [-4.969, 3.313, 8.314], [-1.19, 2.584, 8.983], [-5.089, 1.865, 8.995], [-0.53, 5.611, 11.187], [-5.17, 1.42, 11.216], [-0.882, 2.836, 11.194], [-4.456, 6.22, 11.294], [-2.472, 0.521, 11.381], [-2.974, 4.46, 11.476], [-7.463, 0.714, 11.473], [-5.761, 4.156, 11.423], [-3.232, 2.45, 13.151], [-6.096, 6.394, 12.98], [-6.741, 2.382, 13.374], [-3.414, 6.135, 13.508], [-0.915, 4.595, 13.665], [-1.058, 0.326, 13.777], [-4.916, 2.518, 14.867], [-1.294, 2.496, 14.683], [-3.252, 0.906, 15.473], [-3.225, 4.145, 15.344], [-5.956, 4.67, 15.126], [-5.98, 0.43, 15.479], [-0.436, 6.073, 15.602], [-4.364, 6.018, 16.304], [-0.668, 3.876, 16.564], [-0.736, 1.177, 16.708], [-5.838, 2.645, 17.201], [-2.17, 6.05, 17.297], [-2.88, 2.645, 17.694], [-6.747, 6.059, 17.787], [-4.304, 0.399, 18.304], [-4.372, 4.818, 18.446], [-0.711, 2.685, 18.723], [-4.609, 2.62, 19.406], [-6.619, 1.154, 19.504], [-6.647, 4.034, 19.849], [-1.818, 4.586, 19.672], [-1.783, 0.648, 19.514], [-3.732, 6.207, 20.325], [-0.105, 6.186, 20.159]]}}], "notes_on_the_results": {"notes": ["the search could add or remove atoms at the chemical potentials given, as if from a reservoir, and the interface energy includes what that gained; had the two crystals been their only source, with pure elements left over, the same cells would give 1.08 J/m², or less if those elements reacted in turn"]}, "run_times": ["structure search with the learned potential PET-MAD (236 atoms): 2,114 s on 16 vCPUs (AMD EPYC).", "r²SCAN relaxation in our DFT code (236 atoms): 870 s on 16 vCPUs (Intel Xeon).", "r²SCAN single point in our DFT code (236 atoms): 2,234 s on 16 vCPUs (Intel Xeon)."]}